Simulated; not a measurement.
{"material": "amorphous Si₀.₇B₀.₃O₀.₄₁N₀.₉₆ on 4H-SiC", "family": "amorphous insulators on GaN and silicon carbide", "design": {"channel": "4H-SiC", "host": "Si", "guest": "B", "share": 0.3, "nitrogen": 0.7}, "what": "one periodic stack of amorphous Si₀.₇B₀.₃O₀.₄₁N₀.₉₆ and 4H-SiC(0001), with two interfaces", "formula": "B16C120H24N58O25Si158", "method": "Quenched from the melt with the learned potential PET-MAD, and partly relaxed in r²SCAN with the channel's inner planes held. The barriers use this stack's line-up, HSE06 edges for the channel, and dielectric-dependent PBE0 edges for the vibrating glass. The channel is two mirrored halves, whose backs are capped with hydrogen and face each other across a gap.", "check_against_measurements": {"summary": "Barriers for holes were compared with 18 photoemission values from three groups, mostly of simple oxides on GaN. A change of insulator within one group's values was 0.63 eV off, against 1.03 eV for predicting no change, but among the metal oxides alone it was hardly better than predicting no change. Barriers for electrons failed the same check (1.6 eV off, no better than no change), and oxynitrides, the interface's own dipole and the other properties are unchecked.", "properties": {"barrier for holes": {"bar": "missed, with an error in a change of 0.63 eV, where 0.5 was allowed and predicting no change gives 1.03", "least_change_taken_as_resolved": "0.65 eV"}}, "failed": {"barrier for electrons": "an error in a change of 1.63 eV, against a bar of 0.50 and 1.60 for predicting no change"}}, "known_limit": "Against 12 measured cases on GaN and SiC, ten of this method's conduction edges were within about 0.8 eV, as often high as low. MgO's was about 3 eV too low, and that of an oxide of Al and Ti 1.5 eV too high. So a change in the barrier for electrons between insulators was no better than predicting none.", "caveats": ["By our own rule, a cell is partly crystallised if its cations' strongest Bragg peak is over half a perfect crystal's. Glassy ones have 0.15 to 0.4 of it, and some lie between.", "The hybrid's gaps of these glasses can miss those of real films by about 2 eV either way. Silica's is 9.9 eV against a measured 8.9 (Afanas'ev and Stesmans, 2000), and MgO's barriers on GaN are 2.3 eV for holes and 0.1 for electrons, against a measured 1.2 and 2.8 (Supardan and colleagues, 2019)."], "quench_ps": 13.8, "partly_crystallised": false, "strongest_bragg_peak_of_the_cations": 0.166, "barriers_ev": {"electrons": 1.964, "holes": 0.806}, "r2scan_gap_at_one_k_point_ev": 0.901, "largest_force_left_ev_angstrom": 0.063, "structure_from_learned_potential": {"lattice_angstrom": [[9.228, 5.328, 0.0], [-9.228, 5.328, 0.0], [0.0, 0.0, 46.156]], "sites_fractional": [["Si", 0.9956, 0.4959, 0.5938], ["Si", 0.1608, 0.8372, 0.5946], ["Si", 0.9921, 0.0021, 0.5936], ["Si", 0.1761, 0.3414, 0.5951], ["Si", 0.338, 0.6643, 0.5942], ["Si", 0.3331, 0.1635, 0.5939], ["Si", 0.5032, 0.4951, 0.593], ["Si", 0.6646, 0.8375, 0.5934], ["Si", 0.4904, 0.9959, 0.5936], ["Si", 0.6634, 0.3296, 0.5921], ["Si", 0.8313, 0.666, 0.5957], ["Si", 0.8305, 0.1649, 0.5929], ["C", 0.1662, 0.6668, 0.583], ["C", 0.3279, 0.9976, 0.5793], ["C", 0.1658, 0.1682, 0.5819], ["C", 0.3374, 0.5007, 0.5796], ["C", 0.4974, 0.8333, 0.5795], ["C", 0.4981, 0.3295, 0.5788], ["C", 0.6666, 0.6682, 0.5814], ["C", 0.8296, 0.0007, 0.5791], ["C", 0.6626, 0.1626, 0.5798], ["C", 0.8315, 0.5001, 0.5803], ["C", 0.9948, 0.8335, 0.5804], ["C", 0.0028, 0.3331, 0.5807], ["Si", 0.1667, 0.667, 0.5401], ["Si", 0.3324, 0.9996, 0.5389], ["Si", 0.1666, 0.1672, 0.5398], ["Si", 0.3338, 0.5, 0.539], ["Si", 0.4995, 0.8334, 0.539], ["Si", 0.4994, 0.3324, 0.5386], ["Si", 0.667, 0.6672, 0.5397], ["Si", 0.8325, 1.0, 0.5387], ["Si", 0.6656, 0.1655, 0.539], ["Si", 0.8332, 0.5006, 0.5393], ["Si", 0.999, 0.8333, 0.5395], ["Si", 0.001, 0.3333, 0.5394], ["C", 0.1667, 0.5, 0.5257], ["C", 0.3333, 0.8333, 0.5257], ["C", 0.1667, 1.0, 0.5257], ["C", 0.3333, 0.3333, 0.5257], ["C", 0.5, 0.6667, 0.5257], ["C", 0.5, 0.1667, 0.5257], ["C", 0.6667, 0.5, 0.5257], ["C", 0.8333, 0.8333, 0.5257], ["C", 0.6667, 1.0, 0.5257], ["C", 0.8333, 0.3333, 0.5257], ["C", 0.0, 0.6667, 0.5257], ["C", 0.0, 0.1667, 0.5257], ["Si", 0.1667, 0.5, 0.4846], ["Si", 0.3333, 0.8333, 0.4846], ["Si", 0.1667, 1.0, 0.4846], ["Si", 0.3333, 0.3333, 0.4846], ["Si", 0.5, 0.6667, 0.4846], ["Si", 0.5, 0.1667, 0.4846], ["Si", 0.6667, 0.5, 0.4846], ["Si", 0.8333, 0.8333, 0.4846], ["Si", 0.6667, 1.0, 0.4846], ["Si", 0.8333, 0.3333, 0.4846], ["Si", 0.0, 0.6667, 0.4846], ["Si", 0.0, 0.1667, 0.4846], ["C", 0.1667, 0.6667, 0.471], ["C", 0.3333, 0.0, 0.471], ["C", 0.1667, 0.1667, 0.471], ["C", 0.3333, 0.5, 0.471], ["C", 0.5, 0.8333, 0.471], ["C", 0.5, 0.3333, 0.471], ["C", 0.6667, 0.6667, 0.471], ["C", 0.8333, 0.0, 0.471], ["C", 0.6667, 0.1667, 0.471], ["C", 0.8333, 0.5, 0.471], ["C", 0.0, 0.8333, 0.471], ["C", 0.0, 0.3333, 0.471], ["Si", 0.1667, 0.6667, 0.4301], ["Si", 0.3333, 0.0, 0.4301], ["Si", 0.1667, 0.1667, 0.4301], ["Si", 0.3333, 0.5, 0.4301], ["Si", 0.5, 0.8333, 0.4301], ["Si", 0.5, 0.3333, 0.4301], ["Si", 0.6667, 0.6667, 0.4301], ["Si", 0.8333, 0.0, 0.4301], ["Si", 0.6667, 0.1667, 0.4301], ["Si", 0.8333, 0.5, 0.4301], ["Si", 0.0, 0.8333, 0.4301], ["Si", 0.0, 0.3333, 0.4301], ["C", 1.0, 0.5, 0.4166], ["C", 0.1667, 0.8333, 0.4166], ["C", 0.0, 0.0, 0.4166], ["C", 0.1667, 0.3333, 0.4166], ["C", 0.3333, 0.6667, 0.4166], ["C", 0.3333, 0.1667, 0.4166], ["C", 0.5, 0.5, 0.4166], ["C", 0.6667, 0.8333, 0.4166], ["C", 0.5, 1.0, 0.4166], ["C", 0.6667, 0.3333, 0.4166], ["C", 0.8333, 0.6667, 0.4166], ["C", 0.8333, 0.1667, 0.4166], ["Si", 1.0, 0.5, 0.3755], ["Si", 0.1667, 0.8333, 0.3755], ["Si", 0.0, 0.0, 0.3755], ["Si", 0.1667, 0.3333, 0.3755], ["Si", 0.3333, 0.6667, 0.3755], ["Si", 0.3333, 0.1667, 0.3755], ["Si", 0.5, 0.5, 0.3755], ["Si", 0.6667, 0.8333, 0.3755], ["Si", 0.5, 1.0, 0.3755], ["Si", 0.6667, 0.3333, 0.3755], ["Si", 0.8333, 0.6667, 0.3755], ["Si", 0.8333, 0.1667, 0.3755], ["C", 0.1667, 0.6667, 0.3619], ["C", 0.3333, 0.0, 0.3619], ["C", 0.1667, 0.1667, 0.3619], ["C", 0.3333, 0.5, 0.3619], ["C", 0.5, 0.8333, 0.3619], ["C", 0.5, 0.3333, 0.3619], ["C", 0.6667, 0.6667, 0.3619], ["C", 0.8333, 0.0, 0.3619], ["C", 0.6667, 0.1667, 0.3619], ["C", 0.8333, 0.5, 0.3619], ["C", 0.0, 0.8333, 0.3619], ["C", 0.0, 0.3333, 0.3619], ["H", 0.1667, 0.6667, 0.3387], ["H", 0.3333, 0.0, 0.3387], ["H", 0.1667, 0.1667, 0.3387], ["H", 0.3333, 0.5, 0.3387], ["H", 0.5, 0.8333, 0.3387], ["H", 0.5, 0.3333, 0.3387], ["H", 0.6667, 0.6667, 0.3387], ["H", 0.8333, 0.0, 0.3387], ["H", 0.6667, 0.1667, 0.3387], ["H", 0.8333, 0.5, 0.3387], ["H", 0.0, 0.8333, 0.3387], ["H", 0.0, 0.3333, 0.3387], ["Si", 0.9995, 0.5046, 0.9996], ["Si", 0.1698, 0.8412, 0.0019], ["Si", 0.0072, 0.0113, 0.0014], ["Si", 0.1663, 0.3374, 0.0003], ["Si", 0.3279, 0.6735, 0.9983], ["Si", 0.3354, 0.1752, 0.0019], ["Si", 0.5047, 0.5027, 0.9994], ["Si", 0.6661, 0.8362, 0.0009], ["Si", 0.5057, 0.0084, 0.9993], ["Si", 0.6635, 0.3332, 0.0008], ["Si", 0.8418, 0.6811, 0.9986], ["Si", 0.8338, 0.1744, 1.0], ["C", 0.1657, 0.6705, 0.0144], ["C", 0.339, 0.0073, 0.0132], ["C", 0.1692, 0.1747, 0.0156], ["C", 0.3361, 0.5075, 0.011], ["C", 0.4985, 0.8365, 0.0129], ["C", 0.5023, 0.3392, 0.0152], ["C", 0.6699, 0.6719, 0.0122], ["C", 0.8339, 0.0048, 0.0124], ["C", 0.6686, 0.1706, 0.0146], ["C", 0.8323, 0.506, 0.0119], ["C", 0.0035, 0.8419, 0.0149], ["C", 0.0006, 0.3383, 0.0134], ["Si", 0.1665, 0.667, 0.0548], ["Si", 0.3349, 0.0013, 0.0545], ["Si", 0.167, 0.1679, 0.0554], ["Si", 0.3339, 0.5015, 0.0538], ["Si", 0.499, 0.8336, 0.0543], ["Si", 0.5005, 0.3344, 0.0552], ["Si", 0.6674, 0.6673, 0.0542], ["Si", 0.8333, 0.0009, 0.0544], ["Si", 0.6667, 0.1671, 0.055], ["Si", 0.8333, 0.5015, 0.0539], ["Si", 0.0004, 0.8344, 0.0551], ["Si", 0.9999, 0.3342, 0.0545], ["C", 0.1667, 0.5, 0.0681], ["C", 0.3333, 0.8333, 0.0681], ["C", 0.1667, 1.0, 0.0681], ["C", 0.3333, 0.3333, 0.0681], ["C", 0.5, 0.6667, 0.0681], ["C", 0.5, 0.1667, 0.0681], ["C", 0.6667, 0.5, 0.0681], ["C", 0.8333, 0.8333, 0.0681], ["C", 0.6667, 1.0, 0.0681], ["C", 0.8333, 0.3333, 0.0681], ["C", 0.0, 0.6667, 0.0681], ["C", 0.0, 0.1667, 0.0681], ["Si", 0.1667, 0.5, 0.1091], ["Si", 0.3333, 0.8333, 0.1091], ["Si", 0.1667, 1.0, 0.1091], ["Si", 0.3333, 0.3333, 0.1091], ["Si", 0.5, 0.6667, 0.1091], ["Si", 0.5, 0.1667, 0.1091], ["Si", 0.6667, 0.5, 0.1091], ["Si", 0.8333, 0.8333, 0.1091], ["Si", 0.6667, 1.0, 0.1091], ["Si", 0.8333, 0.3333, 0.1091], ["Si", 0.0, 0.6667, 0.1091], ["Si", 0.0, 0.1667, 0.1091], ["C", 0.1667, 0.6667, 0.1228], ["C", 0.3333, 0.0, 0.1228], ["C", 0.1667, 0.1667, 0.1228], ["C", 0.3333, 0.5, 0.1228], ["C", 0.5, 0.8333, 0.1228], ["C", 0.5, 0.3333, 0.1228], ["C", 0.6667, 0.6667, 0.1228], ["C", 0.8333, 0.0, 0.1228], ["C", 0.6667, 0.1667, 0.1228], ["C", 0.8333, 0.5, 0.1228], ["C", 0.0, 0.8333, 0.1228], ["C", 0.0, 0.3333, 0.1228], ["Si", 0.1667, 0.6667, 0.1637], ["Si", 0.3333, 0.0, 0.1637], ["Si", 0.1667, 0.1667, 0.1637], ["Si", 0.3333, 0.5, 0.1637], ["Si", 0.5, 0.8333, 0.1637], ["Si", 0.5, 0.3333, 0.1637], ["Si", 0.6667, 0.6667, 0.1637], ["Si", 0.8333, 0.0, 0.1637], ["Si", 0.6667, 0.1667, 0.1637], ["Si", 0.8333, 0.5, 0.1637], ["Si", 0.0, 0.8333, 0.1637], ["Si", 0.0, 0.3333, 0.1637], ["C", 1.0, 0.5, 0.1772], ["C", 0.1667, 0.8333, 0.1772], ["C", 0.0, 0.0, 0.1772], ["C", 0.1667, 0.3333, 0.1772], ["C", 0.3333, 0.6667, 0.1772], ["C", 0.3333, 0.1667, 0.1772], ["C", 0.5, 0.5, 0.1772], ["C", 0.6667, 0.8333, 0.1772], ["C", 0.5, 1.0, 0.1772], ["C", 0.6667, 0.3333, 0.1772], ["C", 0.8333, 0.6667, 0.1772], ["C", 0.8333, 0.1667, 0.1772], ["Si", 1.0, 0.5, 0.2182], ["Si", 0.1667, 0.8333, 0.2182], ["Si", 0.0, 0.0, 0.2182], ["Si", 0.1667, 0.3333, 0.2182], ["Si", 0.3333, 0.6667, 0.2182], ["Si", 0.3333, 0.1667, 0.2182], ["Si", 0.5, 0.5, 0.2182], ["Si", 0.6667, 0.8333, 0.2182], ["Si", 0.5, 1.0, 0.2182], ["Si", 0.6667, 0.3333, 0.2182], ["Si", 0.8333, 0.6667, 0.2182], ["Si", 0.8333, 0.1667, 0.2182], ["C", 0.1667, 0.6667, 0.2319], ["C", 0.3333, 0.0, 0.2319], ["C", 0.1667, 0.1667, 0.2319], ["C", 0.3333, 0.5, 0.2319], ["C", 0.5, 0.8333, 0.2319], ["C", 0.5, 0.3333, 0.2319], ["C", 0.6667, 0.6667, 0.2319], ["C", 0.8333, 0.0, 0.2319], ["C", 0.6667, 0.1667, 0.2319], ["C", 0.8333, 0.5, 0.2319], ["C", 0.0, 0.8333, 0.2319], ["C", 0.0, 0.3333, 0.2319], ["H", 0.1667, 0.6667, 0.2551], ["H", 0.3333, 0.0, 0.2551], ["H", 0.1667, 0.1667, 0.2551], ["H", 0.3333, 0.5, 0.2551], ["H", 0.5, 0.8333, 0.2551], ["H", 0.5, 0.3333, 0.2551], ["H", 0.6667, 0.6667, 0.2551], ["H", 0.8333, 0.0, 0.2551], ["H", 0.6667, 0.1667, 0.2551], ["H", 0.8333, 0.5, 0.2551], ["H", 0.0, 0.8333, 0.2551], ["H", 0.0, 0.3333, 0.2551], ["N", 0.5545, 0.6228, 0.8161], ["N", 0.7556, 0.3451, 0.8185], ["B", 0.7772, 0.3126, 0.8986], ["N", 0.8953, 0.8042, 0.7985], ["Si", 0.0258, 0.8702, 0.9513], ["B", 0.2194, 0.9331, 0.7828], ["O", 0.8033, 0.387, 0.8732], ["N", 0.2216, 0.3823, 0.633], ["N", 0.3192, 0.1124, 0.8815], ["O", 0.2547, 0.6345, 0.8825], ["B", 0.0274, 0.5462, 0.6538], ["Si", 0.2146, 0.5432, 0.8507], ["B", 0.8173, 0.6709, 0.6632], ["N", 0.0516, 0.1937, 0.6716], ["O", 0.5241, 0.487, 0.964], ["Si", 0.8348, 0.4661, 0.6908], ["O", 0.1427, 0.8093, 0.8713], ["Si", 0.1541, 0.6885, 0.9503], ["Si", 0.6408, 0.8633, 0.7432], ["Si", 0.0101, 0.7544, 0.8948], ["N", 0.4639, 0.7665, 0.7314], ["Si", 0.2821, 0.7843, 0.8665], ["N", 0.5408, 0.0113, 0.961], ["B", 0.1373, 0.2875, 0.6534], ["B", 0.2505, 0.7314, 0.803], ["Si", 0.785, 0.567, 0.7436], ["O", 0.9452, 0.0054, 0.7219], ["Si", 0.4993, 0.8377, 0.6426], ["N", 0.224, 0.7953, 0.7254], ["N", 0.6435, 0.8031, 0.7775], ["N", 0.4201, 0.5115, 0.762], ["N", 0.2411, 0.2019, 0.7199], ["Si", 0.1818, 0.1888, 0.951], ["Si", 0.7117, 0.2157, 0.9442], ["N", 0.2157, 0.2055, 0.9145], ["N", 0.7335, 0.0496, 0.7406], ["Si", 0.5, 0.3314, 0.9512], ["N", 0.7855, 0.3036, 0.6801], ["B", 0.417, 0.0706, 0.8672], ["O", 0.6528, 0.8595, 0.6289], ["N", 0.3343, 0.7055, 0.7823], ["O", 0.3051, 0.692, 0.9624], ["N", 0.6865, 0.7902, 0.714], ["Si", 0.7175, 0.7732, 0.8071], ["N", 0.1542, 0.5394, 0.7361], ["O", 0.3675, 0.0122, 0.7829], ["Si", 0.6408, 0.1676, 0.8259], ["Si", 0.8675, 0.1008, 0.7126], ["B", 0.0059, 0.9206, 0.7852], ["O", 0.487, 0.3158, 0.9158], ["Si", 0.4647, 0.1571, 0.7606], ["O", 0.8218, 0.185, 0.9646], ["Si", 0.6295, 0.0151, 0.8835], ["Si", 0.3927, 0.523, 0.6465], ["B", 0.477, 0.4241, 0.7554], ["N", 0.265, 0.708, 0.8331], ["Si", 0.1364, 0.0528, 0.8936], ["N", 0.603, 0.4753, 0.7333], ["Si", 0.5616, 0.4748, 0.6962], ["N", 0.9659, 0.464, 0.6307], ["N", 0.4141, 0.0766, 0.7274], ["N", 0.1271, 0.2723, 0.7684], ["B", 0.7409, 0.383, 0.7887], ["N", 0.9172, 0.8088, 0.6782], ["N", 0.3571, 0.1595, 0.6311], ["O", 0.7228, 0.1086, 0.852], ["O", 0.9385, 0.6108, 0.8328], ["N", 0.6796, 0.0694, 0.8012], ["Si", 0.8641, 0.8376, 0.7113], ["N", 0.4062, 0.2754, 0.7681], ["O", 0.4969, 0.8324, 0.6772], ["O", 0.1583, 0.3167, 0.9649], ["N", 0.038, 0.0261, 0.9642], ["N", 0.8152, 0.5346, 0.7799], ["N", 0.0573, 0.9032, 0.9154], ["O", 1.0, 0.0288, 0.8728], ["N", 0.6321, 0.3002, 0.9641], ["O", 0.9623, 0.1472, 0.8118], ["B", 0.9471, 0.5068, 0.935], ["N", 0.3367, 0.2006, 0.9651], ["N", 0.0346, 0.6417, 0.9186], ["Si", 0.8984, 0.0872, 0.6526], ["N", 0.1602, 0.839, 0.9645], ["O", 0.8705, 0.7298, 0.9635], ["N", 0.377, 0.6639, 0.6314], ["N", 0.8322, 0.3767, 0.9255], ["N", 0.1379, 0.0119, 0.7748], ["N", 0.1427, 0.781, 0.793], ["N", 0.9246, 0.2976, 0.7744], ["B", 0.3553, 0.2248, 0.9034], ["Si", 0.2992, 0.706, 0.7453], ["Si", 0.5052, 0.3156, 0.6442], ["N", 0.5033, 0.4697, 0.6302], ["Si", 0.228, 0.1991, 0.7553], ["N", 0.7302, 0.5437, 0.6802], ["O", 0.0371, 0.4361, 0.8461], ["O", 0.7899, 0.0337, 0.6811], ["Si", 0.9936, 0.8621, 0.6442], ["N", 0.4414, 0.9451, 0.8758], ["O", 0.8759, 0.7448, 0.7388], ["B", 0.5876, 0.9179, 0.9588], ["N", 0.0162, 0.527, 0.9631], ["N", 0.4613, 0.5603, 0.6828], ["N", 0.4725, 0.3054, 0.6808], ["Si", 0.3177, 0.9939, 0.6468], ["Si", 0.3498, 0.161, 0.702], ["O", 0.9739, 0.2711, 0.7183], ["N", 0.771, 0.8913, 0.8361], ["Si", 0.8896, 0.4465, 0.843], ["Si", 0.7934, 0.2978, 0.6448], ["Si", 0.468, 0.6494, 0.7825], ["Si", 0.7472, 0.1649, 0.7679], ["Si", 0.797, 0.052, 0.8238], ["O", 0.498, 0.147, 0.8432], ["N", 0.8531, 0.6917, 0.6327], ["O", 0.6463, 0.8389, 0.9632], ["Si", 0.0591, 0.3615, 0.7465], ["N", 0.658, 0.3195, 0.6293], ["N", 0.895, 0.5234, 0.725], ["N", 0.8253, 0.1662, 0.6302], ["O", 0.7111, 0.9178, 0.8889], ["N", 0.9625, 0.9933, 0.6307], ["Si", 0.9541, 0.6757, 0.8002], ["N", 0.038, 0.596, 0.6802], ["N", 0.2936, 0.9949, 0.6833], ["Si", 0.0783, 0.624, 0.7164], ["N", 0.4526, 0.9613, 0.6312], ["N", 0.6484, 0.2538, 0.7692], ["N", 0.311, 0.4622, 0.8447], ["N", 0.1521, 0.8691, 0.6319], ["B", 0.008, 0.2364, 0.7872], ["Si", 0.8343, 0.8878, 0.8707], ["B", 0.438, 0.5375, 0.8327], ["O", 0.8583, 0.7481, 0.879], ["Si", 0.5188, 0.7261, 0.6992], ["B", 0.3123, 0.9419, 0.7123], ["N", 0.6786, 0.1566, 0.9065]]}, "structure_after_r2scan": {"lattice_angstrom": [[9.228, 5.328, 0.0], [-9.228, 5.328, 0.0], [0.0, 0.0, 46.156]], "sites_fractional": [["Si", 0.9957, 0.4932, 0.5937], ["Si", 0.1611, 0.834, 0.5944], ["Si", 0.9924, 0.9987, 0.5937], ["Si", 0.1758, 0.3386, 0.595], ["Si", 0.3386, 0.6612, 0.5943], ["Si", 0.3336, 0.1603, 0.594], ["Si", 0.5036, 0.4917, 0.5931], ["Si", 0.665, 0.8348, 0.5932], ["Si", 0.491, 0.9925, 0.5936], ["Si", 0.6644, 0.3271, 0.5922], ["Si", 0.8318, 0.6634, 0.5956], ["Si", 0.8318, 0.1621, 0.593], ["C", 0.1667, 0.6643, 0.583], ["C", 0.3285, 0.9948, 0.5792], ["C", 0.1663, 0.1655, 0.582], ["C", 0.3376, 0.4978, 0.5795], ["C", 0.4977, 0.8305, 0.5793], ["C", 0.4988, 0.3267, 0.5788], ["C", 0.6665, 0.6657, 0.5814], ["C", 0.8304, 0.9981, 0.579], ["C", 0.6635, 0.1601, 0.5799], ["C", 0.8318, 0.4978, 0.5802], ["C", 0.9953, 0.831, 0.5802], ["C", 0.0029, 0.331, 0.5805], ["Si", 0.1669, 0.6665, 0.5402], ["Si", 0.3324, 0.9991, 0.539], ["Si", 0.1667, 0.1667, 0.54], ["Si", 0.334, 0.4996, 0.5391], ["Si", 0.4994, 0.8329, 0.539], ["Si", 0.4995, 0.3319, 0.5387], ["Si", 0.6669, 0.6667, 0.5398], ["Si", 0.8327, 0.9997, 0.5388], ["Si", 0.6657, 0.1649, 0.5392], ["Si", 0.8331, 0.5001, 0.5394], ["Si", 0.999, 0.8328, 0.5395], ["Si", 0.001, 0.3329, 0.5395], ["C", 0.1667, 0.5, 0.5257], ["C", 0.3333, 0.8333, 0.5257], ["C", 0.1667, 1.0, 0.5257], ["C", 0.3333, 0.3333, 0.5257], ["C", 0.5, 0.6667, 0.5257], ["C", 0.5, 0.1667, 0.5257], ["C", 0.6667, 0.5, 0.5257], ["C", 0.8333, 0.8333, 0.5257], ["C", 0.6667, 1.0, 0.5257], ["C", 0.8333, 0.3333, 0.5257], ["C", 0.0, 0.6667, 0.5257], ["C", 0.0, 0.1667, 0.5257], ["Si", 0.1667, 0.5, 0.4846], ["Si", 0.3333, 0.8333, 0.4846], ["Si", 0.1667, 1.0, 0.4846], ["Si", 0.3333, 0.3333, 0.4846], ["Si", 0.5, 0.6667, 0.4846], ["Si", 0.5, 0.1667, 0.4846], ["Si", 0.6667, 0.5, 0.4846], ["Si", 0.8333, 0.8333, 0.4846], ["Si", 0.6667, 1.0, 0.4846], ["Si", 0.8333, 0.3333, 0.4846], ["Si", 0.0, 0.6667, 0.4846], ["Si", 0.0, 0.1667, 0.4846], ["C", 0.1667, 0.6667, 0.471], ["C", 0.3333, 0.0, 0.471], ["C", 0.1667, 0.1667, 0.471], ["C", 0.3333, 0.5, 0.471], ["C", 0.5, 0.8333, 0.471], ["C", 0.5, 0.3333, 0.471], ["C", 0.6667, 0.6667, 0.471], ["C", 0.8333, 0.0, 0.471], ["C", 0.6667, 0.1667, 0.471], ["C", 0.8333, 0.5, 0.471], ["C", 0.0, 0.8333, 0.471], ["C", 0.0, 0.3333, 0.471], ["Si", 0.1667, 0.6667, 0.4301], ["Si", 0.3333, 0.0, 0.4301], ["Si", 0.1667, 0.1667, 0.4301], ["Si", 0.3333, 0.5, 0.4301], ["Si", 0.5, 0.8333, 0.4301], ["Si", 0.5, 0.3333, 0.4301], ["Si", 0.6667, 0.6667, 0.4301], ["Si", 0.8333, 0.0, 0.4301], ["Si", 0.6667, 0.1667, 0.4301], ["Si", 0.8333, 0.5, 0.4301], ["Si", 0.0, 0.8333, 0.4301], ["Si", 0.0, 0.3333, 0.4301], ["C", 1.0, 0.5, 0.4166], ["C", 0.1667, 0.8333, 0.4166], ["C", 0.0, 0.0, 0.4166], ["C", 0.1667, 0.3333, 0.4166], ["C", 0.3333, 0.6667, 0.4166], ["C", 0.3333, 0.1667, 0.4166], ["C", 0.5, 0.5, 0.4166], ["C", 0.6667, 0.8333, 0.4166], ["C", 0.5, 1.0, 0.4166], ["C", 0.6667, 0.3333, 0.4166], ["C", 0.8333, 0.6667, 0.4166], ["C", 0.8333, 0.1667, 0.4166], ["Si", 1.0, 0.5, 0.3755], ["Si", 0.1667, 0.8333, 0.3755], ["Si", 0.0, 0.0, 0.3755], ["Si", 0.1667, 0.3333, 0.3755], ["Si", 0.3333, 0.6667, 0.3755], ["Si", 0.3333, 0.1667, 0.3755], ["Si", 0.5, 0.5, 0.3755], ["Si", 0.6667, 0.8333, 0.3755], ["Si", 0.5, 1.0, 0.3755], ["Si", 0.6667, 0.3333, 0.3755], ["Si", 0.8333, 0.6667, 0.3755], ["Si", 0.8333, 0.1667, 0.3755], ["C", 0.1667, 0.6667, 0.3619], ["C", 0.3333, 0.0, 0.3619], ["C", 0.1667, 0.1667, 0.3619], ["C", 0.3333, 0.5, 0.3619], ["C", 0.5, 0.8333, 0.3619], ["C", 0.5, 0.3333, 0.3619], ["C", 0.6667, 0.6667, 0.3619], ["C", 0.8333, 0.0, 0.3619], ["C", 0.6667, 0.1667, 0.3619], ["C", 0.8333, 0.5, 0.3619], ["C", 0.0, 0.8333, 0.3619], ["C", 0.0, 0.3333, 0.3619], ["H", 0.1667, 0.6667, 0.3387], ["H", 0.3333, 0.0, 0.3387], ["H", 0.1667, 0.1667, 0.3387], ["H", 0.3333, 0.5, 0.3387], ["H", 0.5, 0.8333, 0.3387], ["H", 0.5, 0.3333, 0.3387], ["H", 0.6667, 0.6667, 0.3387], ["H", 0.8333, 0.0, 0.3387], ["H", 0.6667, 0.1667, 0.3387], ["H", 0.8333, 0.5, 0.3387], ["H", 0.0, 0.8333, 0.3387], ["H", 0.0, 0.3333, 0.3387], ["Si", 0.9985, 0.5009, 0.9997], ["Si", 0.1683, 0.8377, 0.0015], ["Si", 0.0059, 0.008, 0.0011], ["Si", 0.165, 0.3342, 1.0], ["Si", 0.3269, 0.6705, 0.9983], ["Si", 0.3342, 0.1729, 0.0015], ["Si", 0.504, 0.4999, 0.999], ["Si", 0.6655, 0.8336, 0.0009], ["Si", 0.5054, 0.0063, 0.9993], ["Si", 0.6622, 0.3303, 0.0005], ["Si", 0.8403, 0.6779, 0.9986], ["Si", 0.8332, 0.1719, 0.0001], ["C", 0.165, 0.6681, 0.0144], ["C", 0.3376, 0.0048, 0.0129], ["C", 0.1679, 0.172, 0.0154], ["C", 0.3352, 0.5047, 0.0107], ["C", 0.4977, 0.8341, 0.0129], ["C", 0.5012, 0.3368, 0.0151], ["C", 0.6686, 0.6693, 0.0122], ["C", 0.8332, 0.0024, 0.0124], ["C", 0.668, 0.1688, 0.0147], ["C", 0.8314, 0.5034, 0.0119], ["C", 0.0024, 0.8393, 0.0148], ["C", 0.0003, 0.3356, 0.0136], ["Si", 0.1664, 0.6665, 0.0547], ["Si", 0.3348, 0.001, 0.0544], ["Si", 0.1668, 0.1675, 0.0553], ["Si", 0.3337, 0.5009, 0.0536], ["Si", 0.4988, 0.8332, 0.0543], ["Si", 0.5003, 0.334, 0.0551], ["Si", 0.6671, 0.6667, 0.0542], ["Si", 0.8333, 0.0005, 0.0543], ["Si", 0.6666, 0.1668, 0.0549], ["Si", 0.8329, 0.5009, 0.0538], ["Si", 0.0003, 0.834, 0.055], ["Si", 0.9999, 0.3336, 0.0544], ["C", 0.1667, 0.5, 0.0681], ["C", 0.3333, 0.8333, 0.0681], ["C", 0.1667, 1.0, 0.0681], ["C", 0.3333, 0.3333, 0.0681], ["C", 0.5, 0.6667, 0.0681], ["C", 0.5, 0.1667, 0.0681], ["C", 0.6667, 0.5, 0.0681], ["C", 0.8333, 0.8333, 0.0681], ["C", 0.6667, 1.0, 0.0681], ["C", 0.8333, 0.3333, 0.0681], ["C", 0.0, 0.6667, 0.0681], ["C", 0.0, 0.1667, 0.0681], ["Si", 0.1667, 0.5, 0.1091], ["Si", 0.3333, 0.8333, 0.1091], ["Si", 0.1667, 1.0, 0.1091], ["Si", 0.3333, 0.3333, 0.1091], ["Si", 0.5, 0.6667, 0.1091], ["Si", 0.5, 0.1667, 0.1091], ["Si", 0.6667, 0.5, 0.1091], ["Si", 0.8333, 0.8333, 0.1091], ["Si", 0.6667, 1.0, 0.1091], ["Si", 0.8333, 0.3333, 0.1091], ["Si", 0.0, 0.6667, 0.1091], ["Si", 0.0, 0.1667, 0.1091], ["C", 0.1667, 0.6667, 0.1228], ["C", 0.3333, 0.0, 0.1228], ["C", 0.1667, 0.1667, 0.1228], ["C", 0.3333, 0.5, 0.1228], ["C", 0.5, 0.8333, 0.1228], ["C", 0.5, 0.3333, 0.1228], ["C", 0.6667, 0.6667, 0.1228], ["C", 0.8333, 0.0, 0.1228], ["C", 0.6667, 0.1667, 0.1228], ["C", 0.8333, 0.5, 0.1228], ["C", 0.0, 0.8333, 0.1228], ["C", 0.0, 0.3333, 0.1228], ["Si", 0.1667, 0.6667, 0.1637], ["Si", 0.3333, 0.0, 0.1637], ["Si", 0.1667, 0.1667, 0.1637], ["Si", 0.3333, 0.5, 0.1637], ["Si", 0.5, 0.8333, 0.1637], ["Si", 0.5, 0.3333, 0.1637], ["Si", 0.6667, 0.6667, 0.1637], ["Si", 0.8333, 0.0, 0.1637], ["Si", 0.6667, 0.1667, 0.1637], ["Si", 0.8333, 0.5, 0.1637], ["Si", 0.0, 0.8333, 0.1637], ["Si", 0.0, 0.3333, 0.1637], ["C", 1.0, 0.5, 0.1772], ["C", 0.1667, 0.8333, 0.1772], ["C", 0.0, 0.0, 0.1772], ["C", 0.1667, 0.3333, 0.1772], ["C", 0.3333, 0.6667, 0.1772], ["C", 0.3333, 0.1667, 0.1772], ["C", 0.5, 0.5, 0.1772], ["C", 0.6667, 0.8333, 0.1772], ["C", 0.5, 1.0, 0.1772], ["C", 0.6667, 0.3333, 0.1772], ["C", 0.8333, 0.6667, 0.1772], ["C", 0.8333, 0.1667, 0.1772], ["Si", 1.0, 0.5, 0.2182], ["Si", 0.1667, 0.8333, 0.2182], ["Si", 0.0, 0.0, 0.2182], ["Si", 0.1667, 0.3333, 0.2182], ["Si", 0.3333, 0.6667, 0.2182], ["Si", 0.3333, 0.1667, 0.2182], ["Si", 0.5, 0.5, 0.2182], ["Si", 0.6667, 0.8333, 0.2182], ["Si", 0.5, 1.0, 0.2182], ["Si", 0.6667, 0.3333, 0.2182], ["Si", 0.8333, 0.6667, 0.2182], ["Si", 0.8333, 0.1667, 0.2182], ["C", 0.1667, 0.6667, 0.2319], ["C", 0.3333, 0.0, 0.2319], ["C", 0.1667, 0.1667, 0.2319], ["C", 0.3333, 0.5, 0.2319], ["C", 0.5, 0.8333, 0.2319], ["C", 0.5, 0.3333, 0.2319], ["C", 0.6667, 0.6667, 0.2319], ["C", 0.8333, 0.0, 0.2319], ["C", 0.6667, 0.1667, 0.2319], ["C", 0.8333, 0.5, 0.2319], ["C", 0.0, 0.8333, 0.2319], ["C", 0.0, 0.3333, 0.2319], ["H", 0.1667, 0.6667, 0.2551], ["H", 0.3333, 0.0, 0.2551], ["H", 0.1667, 0.1667, 0.2551], ["H", 0.3333, 0.5, 0.2551], ["H", 0.5, 0.8333, 0.2551], ["H", 0.5, 0.3333, 0.2551], ["H", 0.6667, 0.6667, 0.2551], ["H", 0.8333, 0.0, 0.2551], ["H", 0.6667, 0.1667, 0.2551], ["H", 0.8333, 0.5, 0.2551], ["H", 0.0, 0.8333, 0.2551], ["H", 0.0, 0.3333, 0.2551], ["N", 0.5532, 0.6042, 0.8162], ["N", 0.7569, 0.3306, 0.8189], ["B", 0.7793, 0.3004, 0.8991], ["N", 0.8974, 0.7903, 0.7999], ["Si", 0.0221, 0.8631, 0.9509], ["B", 0.2204, 0.9185, 0.7836], ["O", 0.8099, 0.3715, 0.8734], ["N", 0.2211, 0.379, 0.6328], ["N", 0.3162, 0.1011, 0.8819], ["O", 0.2514, 0.6212, 0.8831], ["B", 0.0313, 0.5416, 0.6538], ["Si", 0.2172, 0.5306, 0.8515], ["B", 0.819, 0.6628, 0.6632], ["N", 0.0576, 0.187, 0.6714], ["O", 0.5246, 0.4832, 0.9638], ["Si", 0.8358, 0.4569, 0.6911], ["O", 0.1427, 0.7988, 0.8714], ["Si", 0.1506, 0.6814, 0.9502], ["Si", 0.6413, 0.8485, 0.7438], ["Si", 0.0091, 0.7434, 0.8947], ["N", 0.4655, 0.7552, 0.7316], ["Si", 0.2814, 0.7716, 0.8669], ["N", 0.5434, 0.0098, 0.9608], ["B", 0.1414, 0.2833, 0.6536], ["B", 0.2528, 0.7176, 0.8034], ["Si", 0.7859, 0.5538, 0.7443], ["O", 0.9462, 0.9933, 0.7225], ["Si", 0.5012, 0.8332, 0.6428], ["N", 0.2258, 0.7808, 0.7252], ["N", 0.6447, 0.7875, 0.778], ["N", 0.4195, 0.4958, 0.7623], ["N", 0.2424, 0.1874, 0.7204], ["Si", 0.1781, 0.1828, 0.9505], ["Si", 0.7061, 0.2048, 0.9445], ["N", 0.21, 0.1949, 0.9141], ["N", 0.7334, 0.0352, 0.7412], ["Si", 0.4978, 0.3267, 0.9508], ["N", 0.786, 0.2941, 0.6803], ["B", 0.4159, 0.0593, 0.868], ["O", 0.6541, 0.858, 0.6286], ["N", 0.3348, 0.6899, 0.7827], ["O", 0.3038, 0.6887, 0.9624], ["N", 0.6887, 0.7802, 0.7141], ["Si", 0.7175, 0.7553, 0.8076], ["N", 0.155, 0.5246, 0.7365], ["O", 0.3689, 0.9966, 0.7831], ["Si", 0.6404, 0.1544, 0.8264], ["Si", 0.8667, 0.0865, 0.7133], ["B", 0.0077, 0.9105, 0.7872], ["O", 0.4825, 0.3099, 0.9155], ["Si", 0.4648, 0.1419, 0.7611], ["O", 0.8222, 0.1816, 0.9649], ["Si", 0.6294, 0.0026, 0.8837], ["Si", 0.3939, 0.5179, 0.6467], ["B", 0.4768, 0.4091, 0.7556], ["N", 0.2689, 0.6956, 0.8337], ["Si", 0.1338, 0.0419, 0.8934], ["N", 0.6042, 0.463, 0.7335], ["Si", 0.5634, 0.466, 0.6966], ["N", 0.9667, 0.4611, 0.6307], ["N", 0.4166, 0.0629, 0.7275], ["N", 0.1257, 0.2542, 0.7685], ["B", 0.7416, 0.3693, 0.789], ["N", 0.919, 0.7997, 0.6784], ["N", 0.3593, 0.154, 0.6311], ["O", 0.7227, 0.0937, 0.8524], ["O", 0.9398, 0.5952, 0.8333], ["N", 0.6754, 0.0542, 0.8016], ["Si", 0.866, 0.8259, 0.7118], ["N", 0.4068, 0.2606, 0.7683], ["O", 0.501, 0.8252, 0.6773], ["O", 0.1548, 0.3109, 0.9646], ["N", 0.0366, 0.0199, 0.9639], ["N", 0.8157, 0.5213, 0.7805], ["N", 0.0545, 0.8921, 0.9152], ["O", 0.9969, 0.015, 0.8725], ["N", 0.627, 0.2926, 0.964], ["O", 0.9525, 0.1159, 0.81], ["B", 0.9446, 0.4961, 0.9352], ["N", 0.3342, 0.1984, 0.9648], ["N", 0.0322, 0.6313, 0.9188], ["Si", 0.9031, 0.0842, 0.6529], ["N", 0.1553, 0.831, 0.9643], ["O", 0.8669, 0.7243, 0.9635], ["N", 0.3805, 0.6598, 0.6313], ["N", 0.8277, 0.3668, 0.9261], ["N", 0.1395, 0.9971, 0.7761], ["N", 0.1446, 0.7662, 0.7936], ["N", 0.9248, 0.2816, 0.7748], ["B", 0.3509, 0.2151, 0.9033], ["Si", 0.3003, 0.6919, 0.7457], ["Si", 0.5068, 0.3101, 0.6445], ["N", 0.5026, 0.463, 0.6301], ["Si", 0.2283, 0.1821, 0.7558], ["N", 0.7317, 0.5352, 0.6801], ["O", 0.0412, 0.4216, 0.8454], ["O", 0.7946, 0.0256, 0.6812], ["Si", 0.9938, 0.8562, 0.6445], ["N", 0.4398, 0.9334, 0.8765], ["O", 0.876, 0.7313, 0.7391], ["B", 0.585, 0.9123, 0.9585], ["N", 0.0157, 0.5195, 0.9632], ["N", 0.4633, 0.5529, 0.6828], ["N", 0.4737, 0.2967, 0.6811], ["Si", 0.3184, 0.9877, 0.6468], ["Si", 0.3534, 0.1503, 0.7024], ["O", 0.9735, 0.2569, 0.7187], ["N", 0.7633, 0.8716, 0.837], ["Si", 0.8928, 0.431, 0.8429], ["Si", 0.7945, 0.2924, 0.6452], ["Si", 0.4677, 0.632, 0.7831], ["Si", 0.7464, 0.1511, 0.7684], ["Si", 0.7889, 0.03, 0.8236], ["O", 0.4991, 0.1356, 0.8442], ["N", 0.8541, 0.6864, 0.6326], ["O", 0.6431, 0.8333, 0.9634], ["Si", 0.0599, 0.3459, 0.747], ["N", 0.6595, 0.3149, 0.6294], ["N", 0.8954, 0.5095, 0.7256], ["N", 0.8297, 0.1633, 0.6304], ["O", 0.7099, 0.9046, 0.8897], ["N", 0.9613, 0.9862, 0.6307], ["Si", 0.9559, 0.6622, 0.8008], ["N", 0.0364, 0.584, 0.6807], ["N", 0.2966, 0.9849, 0.6834], ["Si", 0.0785, 0.6095, 0.7169], ["N", 0.4521, 0.9544, 0.631], ["N", 0.649, 0.2411, 0.7695], ["N", 0.3147, 0.4497, 0.8468], ["N", 0.1526, 0.8645, 0.6317], ["B", 0.0047, 0.2156, 0.7868], ["Si", 0.8308, 0.8728, 0.8711], ["B", 0.4403, 0.5219, 0.8341], ["O", 0.8566, 0.7338, 0.8791], ["Si", 0.5216, 0.7183, 0.6993], ["B", 0.3139, 0.929, 0.7124], ["N", 0.6808, 0.1448, 0.9069]]}, "definitions": "The barrier for holes is the channel's valence edge less the insulator's, and that for electrons is the insulator's conduction edge less the channel's. By our own rule, the glass's valence edge passes over one filled level for every 20 anions, which in oxides usually puts it 0.2 to 0.7 eV under the highest, and with nitrogen can put it further. Its conduction edge passes over up to as many empty levels that are spread over fewer than ten atoms.", "run_times": ["r²SCAN and HSE06 on the channel's crystal (8 atoms): 8 s on 16 vCPUs (Intel Xeon).", "melt, quench and vibrations of the glass with PET-MAD, 6 runs (135 atoms): 1,531 to 3,110 s each on 4 vCPUs (AMD EPYC, Intel Xeon).", "r²SCAN relaxation of the glass in the DFT code, with no result, 2 runs: 407 to 924 s each on 16 vCPUs (Intel Xeon).", "r²SCAN relaxation of the glass in the DFT code, 4 runs (135 atoms): 185 to 404 s each on 16 vCPUs (Intel Xeon).", "levels of the glass in the DFT code, once with HSE06 and twice with dielectric-dependent PBE0, 4 runs (135 atoms): 255 to 392 s each on 16 vCPUs (Intel Xeon).", "melt and quench of the insulator on the channel with PET-MAD, 10 runs (305 atoms): 1,459 to 2,209 s each on 16 vCPUs (AMD EPYC).", "r²SCAN relaxation of the stack in the DFT code, 10 runs (401 atoms): 203 to 559 s each on 16 vCPUs (Intel Xeon)."]}